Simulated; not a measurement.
{"formula": "LiBaPO4", "space_group": "P31c", "property": "Seebeck coefficient against doping and temperature", "of": {"carriers": "electrons"}, "method": {"name": "Boltzmann equation at a constant relaxation time, on r²SCAN's bands with spin–orbit coupling", "program": "The DFT code and BoltzTraP2 26.3.1", "known_error": "In our only tests with gaps over 1 eV in r²SCAN, on three oxides and TiCoSb, whose gaps reach 2.2 eV, it fell short of all 14 measured coefficients, typically by a third. Our checks add no k-points between the lines that a note describes, so a value can occasionally be off by several times what they show, above all where many bands cross near an edge, as in a supercell."}, "notes": ["Each mass is that of one parabolic band with as many electrons and the same conductivity or Seebeck coefficient.", "The values without an axis are for grains of all orientations side by side.", "While one sign of carrier conducts, the coefficient depends on how the relaxation time changes with energy, and not on its length. The second set of values has scattering in proportion to the density of states, which in doped crystals missed measurements by more, nearly always falling short, and sometimes had the wrong sign.", "The highest power factor is sought among the dopings of 10¹⁷ to 10²¹ per cm³ that give the coefficient the carriers' own sign, and leave the Fermi level within 0.5 eV of the gap.", "Doping only moves the Fermi level in the static crystal's bands, which is crude at 10²¹ per cm³. Phonon drag and polarons are left out, and whether the crystal can be so doped or so heated isn't calculated.", "The remaining notes are on the crystal's structure and ground state.", "The gap in r²SCAN is typically 20 to 30% too narrow, by our tests."], "caution": "Some of these results are doubtful; see the notes after them.", "structure": {"cell": {"a": 5.116, "c": 8.692}, "sites": [["Li", "2b", "1/3", "2/3", 0], ["Ba", "2a", 0, 0, 0.1923], ["P", "2b", "1/3", "2/3", 0.3956], ["O", "2b", "1/3", "2/3", 0.2175], ["O", "6c", 0.0519, 0.3757, 0.4505]], "relaxed_in": "r²SCAN", "starting_structure": "a calculated one from the Open Quantum Materials Database"}, "values": {"net_doping_per_cm3": [1e+18, 1e+19, 1e+20, 1e+21], "seebeck_coefficient_microvolt_per_K": {"300 K": [-423, -231, -78, null], "600 K": [-513, -317, -139, null], "900 K": [-567, -370, -183, null]}, "seebeck_coefficient_with_scattering_by_density_of_states_microvolt_per_K": {"300 K": [-377, -188, -51, null], "600 K": [-464, -269, -98, null], "900 K": [-515, -318, -135, null]}, "seebeck_coefficient_by_axis_microvolt_per_K": {"a": {"300 K": [-423, -231, -79, null], "600 K": [-514, -318, -139, null], "900 K": [-567, -370, -183, null]}, "c": {"300 K": [-422, -230, -78, null], "600 K": [-513, -317, -139, null], "900 K": [-567, -370, -184, null]}}, "conductivity_over_relaxation_time_1e18_per_ohm_m_s": {"300 K": [0.048, 0.48, 4.5, null], "600 K": [0.046, 0.46, 4.4, null], "900 K": [0.044, 0.44, 4.2, null]}, "conductivity_over_relaxation_time_by_axis_1e18_per_ohm_m_s": {"a": {"300 K": [0.051, 0.51, 4.9, null], "600 K": [0.049, 0.49, 4.7, null], "900 K": [0.047, 0.47, 4.5, null]}, "c": {"300 K": [0.041, 0.41, 3.9, null], "600 K": [0.039, 0.39, 3.8, null], "900 K": [0.038, 0.37, 3.6, null]}}, "fermi_level_above_the_conduction_band_bottom_eV": {"300 K": [-0.06, 0.0, 0.13, null], "600 K": [-0.18, -0.06, 0.11, null], "900 K": [-0.32, -0.14, 0.08, null]}, "conductivity_mass_in_electron_masses": {"300 K": [0.59, 0.59, 0.62, null], "600 K": [0.61, 0.62, 0.64, null], "900 K": [0.64, 0.64, 0.67, null]}, "seebeck_mass_in_electron_masses": {"300 K": [0.58, 0.58, 0.59, null], "600 K": [0.58, 0.58, 0.59, null], "900 K": [0.59, 0.59, 0.59, null]}, "highest_power_factor_over_relaxation_time_1e10_W_per_m_K2_s": {"300 K": 3.1, "600 K": 8.5, "900 K": 15}, "doping_at_that_power_factor_per_cm3": {"300 K": 4e+19, "600 K": 1e+20, "900 K": 2e+20}, "seebeck_coefficient_at_that_power_factor_microvolt_per_K": {"300 K": -132, "600 K": -137, "900 K": -142}, "gap_of_these_bands_eV": 5.22}, "ground_state": {"method": "r²SCAN", "program": "dft", "energy_above_hull_meV_per_atom": 7, "magnetic_order": "none"}, "notes_on_the_results": {"notes": ["The bands have a gap of 5.22 eV, against a gap of 5.24 eV without spin–orbit coupling.", "Within 0.3 eV of their bottom, the conduction bands have minima at Γ (one valley).", "The sums count the calculated bands' states within 1.2 eV of the band edges, with BoltzTraP2's limit on the Fermi function's argument (fd._FD_XMAX) set to 60. For the second set, our script finds the mean squared velocity at each energy in bins of 0.005 meV, on up to eight randomly shifted k-meshes.", "BoltzTraP2 interpolated the bands from 483 k-points that symmetry leaves distinct, and misses further points near the edges by about 1 meV. The crystal's lattice planes lie up to 8.7 Å apart, so each k-point near a band edge was put on a line of 12 across the zone, at right angles to those planes. As a check, the sums were repeated with lines of half as many, and with a Fourier series that is smoother from one line to the next, each time with other random shifts. That changes the given tables of Seebeck coefficients and conductivities by 5% or less, with a coefficient's size taken as at least 86 μV/K and at most 500.", "A null Seebeck coefficient at one doping is where the Fermi level would lie over 0.5 eV beyond the gap, which wasn't calculated.", "The remaining notes are on the crystal's structure and ground state.", "The crystal's relaxation began in space group Cc with 14 atoms in the primitive cell, and ended within 0.03 Å of the higher symmetry of space group P31c."]}, "run_times": {"this_property": ["r²SCAN+SOC single point with band energies, 3 runs (14 atoms, 48 k-points): from 16 s (bands at 46 k-points) to 31 s (bands at 80 k-points) on 16 vCPUs (Intel Xeon), summing to 64 s.", "r²SCAN+SOC single point with band energies, 2 runs (14 atoms, 48 k-points, bands at 166 k-points): 35 s to 2.3 min each on 16 vCPUs (Intel Xeon).", "BoltzTraP2, band interpolation and Boltzmann transport, 3 runs (14 atoms, 16 bands): from 40 s (321 irreducible k-points) to 52 s (483 irreducible k-points) on 4 vCPUs (AMD EPYC), summing to 2.2 min.", "BoltzTraP2, band interpolation and search for valleys (14 atoms, 16 bands, 157 irreducible k-points): 4 s on 4 vCPUs (AMD EPYC).", "Together these used 73 vCPU-minutes."]}}